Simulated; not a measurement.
{"step": "RuH2(PF3)* → RuH2* + PF3*", "face": "Ru(0001)", "about": "Part of a network of reactions for the thermal atomic layer deposition of Ru on itself. The slab was cut from the crystal at rev-vdW-DF2's lattice (a = 2.711, c = 4.276 Å), and is 6.4 Å thick, with its lowest 50% of atoms held. In rev-vdW-DF2's tests of this slab with Cl, CO and an adatom, a finer k-mesh than the energies' moved an energy of adsorption by up to 0.01 eV (0.5%), a wider cell (where the site was the same) by 0.01 eV (0.6%), and more held layers by 0.07 eV (3.3%), where the percentages are of those energies' mean size.", "method": "Plane-wave PAW DFT in our DFT code. rev-vdW-DF2 made the structures and vibrations, from starts that learned potentials proposed, and r²SCAN+rVV10, optB88-vdW and RPBE are single points on those structures. optB88-vdW is close kin to rev-vdW-DF2, so their agreement shows little, and RPBE has no dispersion, so it binds large fragments too weakly. A star marks what is adsorbed. Each fragment is alone in its cell on a clean face, where a film that grows is crowded and rough. Energies are electronic, with no zero-point energy unless they say so. The slab is Ru64, with its lowest 32 atoms held, in a cell of 1.02 nm² by 22.5 Å, with a dipole correction. Its k-mesh is 2×2 shifted for structures and 3×3 shifted for energies, which are extrapolated from a Gaussian smearing of 0.2 eV. Each energy had a search for lower electronic states. rev-vdW-DF2's also tested for a magnet, and the other methods have spin only where it found one. Wavenumbers are with the slab held still, so by the reduced mass the stretch of a bond to one of its atoms is too low, by up to about half where that atom is much the lighter. Reactants and products are each at their lowest found, and apart, from runs that aren't among those timed here. Atoms count as bonded within 1.22 times the sum of their covalent radii plus 0.1 Å, and hollows of different stacking aren't told apart.", "search": "The learned potential PET-MAD began 36 scans and 80 guesses with the bonds half made, and refined the lowest, which it also tried at 24 other places. Another learned potential climbed from 32 copies of the lowest tops. DFT tried 3 of the lowest paths, and a lower one may exist. Moves between sites and conformers are taken to be faster than the step. One calculator jumped between all these structures, which is the likely cause of any warning on its trajectory's energy.", "known_errors": ["Against 15 barriers of small molecules on Ru, Rh, Ir and NiAl, derived from measurements (three are those of functionals that match molecular beams, one of them RPBE), the mean absolute error was 0.41 eV (46% of the mean size) in rev-vdW-DF2, 0.50 (55%) in r²SCAN+rVV10, 0.35 (39%) in optB88-vdW and 0.16 (18%) in RPBE. On average rev-vdW-DF2 put the 7 from the gas 0.56 eV (77%) too low, the 5 splittings on the surface 0.29 eV (31%) too low and the 3 recombinations 0.28 eV (22%) too high. In rev-vdW-DF2, 29 differences between them of over 0.2 eV (0.87 on average) were 58% off, and 86% had the right sign. So rev-vdW-DF2 missed our pass mark (0.2 eV and 25%, with differences under 50% off and 85% right in sign). RPBE met it. Trends between faces are barely tested. No measured case had a halogen, a precursor or a large ligand, or was on Mo or a silicide.", "In all 26 whole reactions that were checked against tabulated enthalpies (of metal halides, carbonyls and RuO₄), all four methods put the way from the gaseous precursor to the film too far uphill, by a mean 1.6 to 1.9 eV a molecule (47% to 57% of the mean size). Their spread doesn't show this error, and how it's shared among the steps is unknown.", "A random 162 steps were searched again on PET-MAD alone, about three times as hard and from another seed. In rev-vdW-DF2 its top was over 0.1 eV lower (about 14% of a typical barrier) in 24, and that much higher in 11. Only 10 of the lower ones were converged saddles that lead to the products, and those were at most 0.5 eV lower.", "As a test of the program alone, VASP made r²SCAN+rVV10 single points on the same structures for 1099 steps of smaller fragments without spin. Its barriers differed from our DFT code's by a mean 0.004 eV (0.6% of their mean size), and by at most 0.03."], "outcome": "The top is a saddle that was converged on DFT's forces, with a negative curvature along its mode. DFT relaxations from its two sides gave the structures before and after it. Those could stop at 0.05 eV/Å, so either may be a shelf and no true minimum. The Ru–F distance is already 2.41 Å in the minimum before this saddle, which is past what counts as a bond. ", "top_above_the_reactants_eV": {"r²SCAN+rVV10": 0.08, "optB88-vdW": 0.12, "RPBE": 0.32}, "reaction_energy_eV": {"rev-vdW-DF2": -0.4, "r²SCAN+rVV10": -0.48, "optB88-vdW": -0.4, "RPBE": -0.23, "range": "0.25 eV, 66% of their mean size (0.08 eV without RPBE)", "signs": "agree"}, "rates": {"about": "By transition-state theory, at kT/h over the highest in free energy of the top and the two sides, with no tunnelling, diffusion or count of equivalent paths. Where two fragments meet, a constant is per site, and is to be multiplied by both coverages. The adsorbate's atoms vibrate harmonically on a rigid slab, with imaginary modes and those under 50 cm⁻¹ raised to that, which understates the entropy of what is loosely bound.", "°C": [200, 300, 400], "forward": {"rev-vdW-DF2_zero_point_change_to_the_top_eV": 0.03, "rev-vdW-DF2_prefactor_over_the_top_at_300_°C_per_s": "1.5e+12", "log10_rate_constant_per_s": {"rev-vdW-DF2": [10.3, 10.6, 10.9], "r²SCAN+rVV10": [10.9, 11.2, 11.3], "optB88-vdW": [10.6, 10.9, 11.1], "RPBE": [8.4, 9.1, 9.5], "range": [2.5, 2.1, 1.8], "range_without_RPBE": [0.6, 0.6, 0.4]}}, "backward": {"rev-vdW-DF2_zero_point_change_to_the_top_eV": 0.01, "rev-vdW-DF2_prefactor_over_the_top_at_300_°C_per_s": "2.2e+12", "log10_rate_constant_per_s": {"rev-vdW-DF2": [6.4, 7.5, 8.2], "r²SCAN+rVV10": [6.2, 7.3, 8.1], "optB88-vdW": [6.6, 7.6, 8.4], "RPBE": [6.4, 7.4, 8.2], "range": [0.4, 0.3, 0.3], "range_without_RPBE": [0.4, 0.3, 0.3]}}}, "in_rev-vdW-DF2": {"apart": {"RuH2(PF3)*": "Ru to 3 Ru; H to 1 Ru (×2)", "RuH2*": "Ru to 4 Ru; H to 1 Ru (×2)", "PF3*": "P to 1 Ru"}, "along_the_path": {"before": {"eV_against_the_top_on_the_structures_mesh": -0.04, "parting_Ru1–F2_Å": 2.41, "bonded": "Ru to 3 Ru; P to 1 Ru; H to 1 Ru"}, "top": {"eV_against_the_top_on_the_structures_mesh": 0.0, "parting_Ru1–F2_Å": 2.97, "bonded": "Ru to 3 Ru; P to 1 Ru; H to 1 Ru"}, "after": {"eV_against_the_top_on_the_structures_mesh": -0.01, "parting_Ru1–F2_Å": 3.42, "bonded": "Ru to 3 Ru; P to 1 Ru; H to 1 Ru"}}, "at_the_top": {"bonds_to_the_slab_Å": {"Ru1–Ru(s)": [2.38, 2.45, 2.48], "P3–Ru(s)": [2.2], "H7–Ru(s)": [1.91]}, "own_bonds_Å": {"F2–P3": 1.59, "P3–F4": 1.59, "P3–F5": 1.58, "Ru1–H6": 1.64, "Ru1–H7": 1.68}, "bader_charge_e": -0.22, "bader_charges_e": {"Ru1": 0.24, "F2": -0.8, "P3": 2.29, "F4": -0.81, "F5": -0.8, "H6": -0.19, "H7": -0.15}, "work_function_eV": {"clean": 5.3, "with_it": 5.54}, "d_band_centre_of_the_bonded_atoms_when_clean_eV": -1.46, "largest_move_of_a_slab_atom_Å": 0.15, "wavenumbers_cm-1": "20i 32 46 79 119 171 185 187 200 337 346 399 418 484 488 769 772 785 802 1605 1851", "structure_Å": "Ru1 0.00 0.00 1.79; F2 -2.50 0.52 3.30; P3 -2.97 1.69 2.32; F4 -4.42 1.85 2.94; F5 -2.30 2.89 3.12; H6 0.31 0.05 3.41; H7 1.47 -0.79 1.97; Ru(s) 1.52 -0.92 0.06; Ru(s) 0.07 1.62 0.05; Ru(s) -1.41 -0.95 0.03; Ru(s) -2.68 1.50 0.15"}}, "run_times": ["a search for a fragment's poses with the learned potential PET-MAD (71 atoms): 755 s on 16 vCPUs (AMD EPYC).", "a search for a step's saddles with the learned potential PET-MAD (71 atoms): 4,067 s on 16 vCPUs (AMD EPYC).", "rev-vdW-DF2 search for a saddle and its ends in our DFT code, with the learned potential PET-MAD choosing the steps, 3 runs (71 atoms): 342 to 3,268 s each on 16 vCPUs (AMD EPYC).", "rev-vdW-DF2 relaxation of a slab in our DFT code (64 atoms): 29 s on 16 vCPUs (AMD EPYC).", "rev-vdW-DF2 single point on a slab in our DFT code, with a search for lower electronic states, 3 runs (64 to 71 atoms): 16 to 411 s each on 16 vCPUs (AMD EPYC).", "r²SCAN+rVV10 single point on a slab in our DFT code, with a search for lower electronic states, 2 runs (64 to 71 atoms): 130 to 186 s each on 16 vCPUs (AMD EPYC).", "optB88-vdW single point on a slab in our DFT code, with a search for lower electronic states, 2 runs (64 to 71 atoms): 32 to 73 s each on 16 vCPUs (AMD EPYC).", "RPBE single point on a slab in our DFT code, with a search for lower electronic states, 2 runs (64 to 71 atoms): 24 to 38 s each on 16 vCPUs (AMD EPYC).", "searches for saddles and their ends with a learned potential, and not DFT (71 atoms): 25 s on one shared H100.", "rev-vdW-DF2 force constants of an adsorbate by finite differences in our DFT code, 2 runs (71 atoms): 270 to 455 s each on 16 vCPUs (AMD EPYC)."]}